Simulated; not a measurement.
{"formula": "SrTa2O6", "space_group": "Pnma", "property": "an insulator's optical gap, which is its quasiparticle gap less the exciton's binding", "method": {"name": "G₀W₀ with the Bethe–Salpeter equation, starting from the crystal as relaxed in r²SCAN", "program": "dft", "as_run": ["Optical gap by G₀W₀ and the Bethe–Salpeter equation, in the DFT code, from r²SCAN's states on its structure from r²SCAN. Spin–orbit coupling, phonons and the ions' screening are left out."], "by_quantity": ["optical gap: G₀W₀ and the Bethe–Salpeter equation, for the lowest exciton, which may be dark or indirect"], "in_general": "The lowest singlet exciton's binding energy is taken off G₀W₀'s gap from r²SCAN, which copper can make 1 eV too low. Spin–orbit coupling, phonons and the ions' screening are left out. The result missed 45 measured optical gaps above 3 eV by 0.4 eV on average, against HSE06's 0.8. It was 0.3 eV too high in d⁰ and f⁰ oxides under 5 eV, probably partly because our basis is incomplete, and averaged 0.3 too low above 5 eV. The DFT code calculates the quasiparticle levels and solves the equation. Our own scripts extrapolate both in k-points and basis, subtract the binding from the gap, and use the Wannier–Mott formula for an exciton that is too wide.", "caveats": ["No parameter was fitted to measurement, but r²SCAN is G₀W₀'s usual start here because it came nearest to measured gaps in tests, which may have included this crystal."]}, "notes": ["Optical gap by G₀W₀ and the Bethe–Salpeter equation, in the DFT code, from r²SCAN's states on its structure from r²SCAN. Spin–orbit coupling, phonons and the ions' screening are left out."], "caution": "Some of these results are doubtful; see the notes after them.", "values": {"optical_gap_by_G₀W₀_and_the_Bethe–Salpeter_equation_in_eV": 4.64, "energy_of_the_lowest_direct_exciton_by_G₀W₀_and_the_Bethe–Salpeter_equation_in_eV": 4.64, "excess_of_the_least_direct_gap_over_the_band_gap_by_G₀W₀_before_the_exciton_in_eV": 0, "binding_energy_of_the_exciton_that_the_optical_gap_counts_in_eV": 0.66, "band_gap_by_G₀W₀_before_the_exciton_in_eV": 5.3, "is_found_to_have_a_dark_or_weak_lowest_exciton_with_no_bright_line_within_0.4_eV_(counted_as_no_if_its_brightness_isn't_calculated)": false}, "structure": {"cell": {"a": 11.044, "b": 7.638, "c": 5.625}, "sites": [["Sr", "4c", 0.0394, 0.25, 0.0378], ["Ta", "8d", 0.1426, 0.5043, 0.5354], ["O", "4c", 0.1461, 0.25, 0.4695], ["O", "4c", 0.3702, 0.25, 0.1384], ["O", "8d", 0.0242, 0.5337, 0.2819], ["O", "8d", 0.2134, 0.0489, 0.859]], "relaxed_in": "r²SCAN", "starting_structure": "a measured one from the Crystallography Open Database"}, "notes_on_the_results": {"notes": ["Band gap by G₀W₀: 5.30 eV, direct, at Γ. Other k-points, in another valley or along a flat band, lie so near an edge in energy that whether the gap is direct is too close to tell. Taken at face value, the valence band is 0.02 eV lower at a point near k = (0.33, 0.17, 0.08) than at Γ. Here k is in the reciprocal axes of the conventional cell.", "On r²SCAN's bands, all moved by one shift, the equation binds the lowest singlet exciton by 0.70 eV below the least direct gap, with an electronic permittivity of 4.17 in the random-phase approximation, after numerical corrections to the 0.65 and 0.65 eV that meshes of 16 and 60 k-points give. On G₀W₀'s own levels, by a run on a coarse mesh, that becomes 0.66 eV.", "The lowest singlet is dark, with an oscillator strength under 0.0001 per nm³. It sets the optical gap all the same, since it can still absorb a little, by itself or with a phonon. Where the first bright line lies isn't settled.", "Optical gap: 4.64 eV, with a numerical error of about 0.09 eV.", "Spin–orbit coupling narrows r²SCAN's gap by 0.03 eV, which isn't included."], "on_the_method": {"uncertainty_of_the_calculation": {"optical gap": "0.09 eV"}}}, "run_times": {"this_calculation": ["G₀W₀@r²SCAN quasiparticle energies with their ground state, 3 runs (36 atoms): from 47 s (8 k-points, 1,221 bands, 100 eV screening cutoff) to 7.0 min (16 k-points, 1,221 bands, 100 eV screening cutoff) on 16 vCPUs, summing to 12 min.", "G₀W₀@r²SCAN quasiparticle energies with their ground state, 2 runs (36 atoms, 2 k-points): 45 s (1,221 bands, 100 eV screening cutoff) and 84 s (1,359 bands, 105 eV screening cutoff) on 4 vCPUs (AMD EPYC).", "G₀W₀@r²SCAN quasiparticle energies with their ground state (36 atoms, 2 k-points, 4,717 bands, 260 eV screening cutoff): 3.9 min on 60 vCPUs (AMD EPYC).", "r²SCAN single point with band energies (36 atoms, 24 k-points, bands at 2 k-points): 19 s on 4 vCPUs (AMD EPYC).", "r²SCAN single point with band energies, 2 runs (36 atoms, 90 k-points): 9 s (bands at 12 k-points) and 51 s (bands at 53 k-points) on 16 vCPUs.", "r²SCAN DFPT permittivity and Born charges with their ground state (36 atoms, 36 k-points): 4.5 min on 16 vCPUs (AMD EPYC).", "BSE@r²SCAN singlet and triplet excitons with their ground state and RPA screening, 3 runs (36 atoms, 31 valence and 12 conduction bands, 381 empty bands in the screening, 50 eV screening cutoff): from 83 s (16 k-points) to 7.2 min (60 k-points) on 16 vCPUs (AMD EPYC), summing to 10 min.", "BSE@r²SCAN singlet and triplet excitons with their ground state and RPA screening (36 atoms, 16 k-points, 72 valence and 39 conduction bands, 1,243 empty bands in the screening, 110 eV screening cutoff): 6.7 min on 32 vCPUs (AMD EPYC).", "BSE@G₀W₀@r²SCAN singlet exciton with its quasiparticle energies and ground state (36 atoms, 16 k-points, 31 valence and 12 conduction bands, 1,077 empty bands in the screening, 100 eV screening cutoff): 21 min on 16 vCPUs (AMD EPYC).", "r²SCAN+SOC single point with band energies (36 atoms, 24 k-points, with a search for the band edges over many further k-points): 36 s on 16 vCPUs (AMD EPYC).", "Together these used 21 vCPU-hours."]}}